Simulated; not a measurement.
{"formula": "Y3BiSe6", "space_group": "P2_1/m", "property": "orbital make-up of the electronic states", "method": {"name": "r²SCAN+rVV10, with Löwdin's projections of the states", "program": "our DFT code", "known_error": "In our tests on 61 crystals, our DFT code and VASP agreed within 0.05 eV on a centre and 1 point on a share nine times in ten, but another choice of orbitals often changes a share by 10 to 60% of itself, and typically moves a centre by 0.1 eV, or by 0.3 for an early metal's d and 0.7 for a metal's p."}, "notes": ["Our DFT code projects the states on free atoms' orbitals, made orthogonal by Löwdin's method, and our own script averages over energy, so counts and shares are approximate.", "A shell's centre is the mean energy of the middle 80% of its filled states, over all its element's atoms, and its marks are the means around their 10% and 90% points. Its count includes its share of the bonds, so a formally empty shell has one too.", "Energies are from the valence-band top, and states are counted down to −17 eV. A shell may have gaps between its marks, so its centre is a mean and needn't be a level. Weight in a distant band can pull a mark far out, and the centre too.", "The shares of the highest filled and the lowest empty state are means over any states that are degenerate with them. Those within 0.3 eV can differ, since a flatter band nearby can outweigh that state.", "The rest of the states lies in shells that aren't named, such as most elements' outer s, or in no orbital, as between the atoms. Most metals' empty p shells aren't projected on, so their neighbours' counts and shares take in part of that weight.", "The d shell of Y is wide enough to take in part of the neighbours' states, so its weight in the filled states can be too high.", "These states are calculated without spin–orbit coupling, which would split Bi 6p and Se 4p.", "The remaining notes are on the crystal's structure and ground state.", "Without spin–orbit coupling, the gap in r²SCAN+rVV10 of a compound of Pb, Bi or Po can be far wider than the real one, as it is in PbTe and Bi₂Te₃.", "With spin–orbit coupling a gap in r²SCAN+rVV10 is usually too narrow, so it needn't be nearer the real one than the gap without."], "caution": "The crystal's structure or ground state is in some doubt; see the notes after the results.", "values": {"filled_shells": {"Y 4d": {"electrons_per_atom": 1.7, "centre_eV": null, "lower_mark_eV": null, "upper_mark_eV": -0.9}, "Bi 6s": {"electrons_per_atom": 2.0, "centre_eV": -10.32, "lower_mark_eV": -13.3, "upper_mark_eV": -4.7}, "Bi 6p": {"electrons_per_atom": 2.2, "centre_eV": null, "lower_mark_eV": null, "upper_mark_eV": -1.4}, "Se 4p": {"electrons_per_atom": 4.7, "centre_eV": -1.91, "lower_mark_eV": -3.6, "upper_mark_eV": -0.6}}, "shares_within_0.3_eV_of_the_valence_band_top_percent": {"Se 4p": 90, "Y 4d": 6, "Bi 6p": 2, "Bi 6s": 1, "the rest": 2}, "shares_within_0.3_eV_of_the_conduction_band_bottom_percent": {"Bi 6p": 35, "Y 4d": 33, "Se 4p": 18, "the rest": 13}, "shares_of_the_highest_filled_state_percent": {"Se 4p": 96, "Y 4d": 2, "the rest": 2}, "shares_of_the_lowest_empty_state_percent": {"Y 4d": 40, "Bi 6p": 30, "Se 4p": 18, "the rest": 13}}, "structure": {"cell": {"a": 11.653, "b": 4.136, "c": 11.834, "beta": 109.4}, "sites": [["Y", "2e", 0.0693, 0.25, 0.1656], ["Y", "2e", 0.3404, 0.25, 0.9199], ["Y", "2e", 0.8298, 0.25, 0.505], ["Bi", "2e", 0.478, 0.25, 0.3141], ["Se", "2e", 0.0141, 0.25, 0.3814], ["Se", "2e", 0.1053, 0.25, 0.9371], ["Se", "2e", 0.3841, 0.25, 0.5297], ["Se", "2e", 0.5808, 0.25, 0.9068], ["Se", "2e", 0.6983, 0.25, 0.2542], ["Se", "2e", 0.764, 0.25, 0.7217]], "relaxed_in": "r²SCAN+rVV10", "starting_structure": "a calculated one from the Alexandria database"}, "ground_state": {"method": "r²SCAN+rVV10", "program": "our DFT code", "energy_above_hull_meV_per_atom": 29, "magnetic_order": "none"}, "notes_on_the_results": {"notes": ["Part of Y 4d lies far down, among the s bands, which pull its lower mark down to −11.0 eV, and can pull its centre too, which comes out at −2.94 eV, so neither is given as a value.", "Part of Bi 6p lies far down, among the s bands, which pull its lower mark down to −10.1 eV, and can pull its centre too, which comes out at −3.75 eV, so neither is given as a value.", "The remaining notes are on the crystal's structure and ground state.", "The ground state's band edges weren't searched for again with spin–orbit coupling, so its gap with that may be too wide."]}, "run_times": {"this_property": ["Our DFT code, r²SCAN+rVV10 single point with density of states (20 atoms, 54 k-points, 350-point k-mesh for the density of states): 80 s on 16 vCPUs (AMD EPYC)."]}}